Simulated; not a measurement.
{"formula": "LiThF5", "space_group": "I4_1/a", "property": "elastic stiffness", "method": {"name": "r²SCAN, from the stresses under strains of about 1% with the atoms relaxed, at 0 K", "program": "dft", "known_error": "In our tests of r²SCAN on semiconductors and insulators without moments, the bulk modulus was typically 6% from the measured one (167 crystals), and the shear modulus 4%, mostly too high (57)."}, "notes": ["The constants are the independent ones, in Voigt's notation, with x along a and y in the plane of a and b.", "The first three moduli are a polycrystal's, as Hill's means of Reuss's and Voigt's bounds, and they give the sound speeds and the Debye temperature. The hydrostatic bulk modulus is a single crystal's, in the limit of zero pressure. The minimum conductivity is Cahill's estimate of what vibrations alone would carry in the same solid fully disordered, at high temperature, and isn't the crystal's.", "An elastically stable crystal can still have unstable vibrations.", "The values leave out spin–orbit coupling.", "The remaining notes are on the crystal's structure and ground state.", "The gap of a halide in r²SCAN is typically 25 to 35% too narrow, by our tests.", "With spin–orbit coupling a gap in r²SCAN is usually too narrow, so it needn't be nearer the real one than the gap without."], "caution": "The crystal's structure or ground state is in some doubt; see the notes after the results.", "structure": {"origin_choice": 2, "cell": {"a": 15.12, "c": 6.59}, "sites": [["Li", "16f", 0.0593, 0.1704, 0.274], ["Th", "16f", 0.0605, 0.0564, 0.75], ["F", "16f", 0.0377, 0.0533, 0.3755], ["F", "16f", 0.0498, 0.1731, 0.9822], ["F", "16f", 0.0657, 0.3564, 0.6747], ["F", "16f", 0.0691, 0.4535, 0.9925], ["F", "16f", 0.1572, 0.4524, 0.3846]], "relaxed_in": "r²SCAN", "starting_structure": "a calculated one from the Materials Project"}, "values": {"bulk_modulus_GPa": 82.6, "shear_modulus_GPa": 40.0, "young_modulus_GPa": 103, "poisson_ratio": 0.29, "elastically_stable": true, "elastic_constants_GPa": {"C11": 119, "C12": 63.8, "C13": 64.3, "C33": 119, "C44": 50.1, "C66": 53.8, "C16": -3.3}, "density_g_per_cm3": 5.89, "hydrostatic_bulk_modulus_GPa": 82.6, "bulk_modulus_bounds_GPa": [82.6, 82.6], "shear_modulus_bounds_GPa": [38.1, 41.9], "universal_anisotropy_index": 0.49, "bulk_over_shear_modulus": 2.06, "young_moduli_along_x_y_z_GPa": [74.5, 74.5, 74.4], "linear_compressibilities_along_x_y_z_per_TPa": [4.05, 4.05, 4.01], "longitudinal_sound_speed_km_per_s": 4.8, "transverse_sound_speed_km_per_s": 2.61, "mean_sound_speed_km_per_s": 2.91, "debye_temperature_K": 364, "minimum_lattice_thermal_conductivity_W_per_m_K": 0.99}, "ground_state": {"method": "r²SCAN", "program": "dft", "energy_above_hull_meV_per_atom": 0, "magnetic_order": "none"}, "notes_on_the_results": {"notes": ["The remaining notes are on the crystal's structure and ground state.", "The ground state's band edges weren't searched for again with spin–orbit coupling, so its gap with that may be too wide."]}, "run_times": {"this_property": ["r²SCAN relaxation in a fixed cell for the elastic constants, 5 runs (56 atoms, 24 k-points): from 26 s (3 steps) to 76 s (5 steps) on 16 vCPUs, summing to 3.9 min."]}}